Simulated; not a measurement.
{"formula": "Ag4Mg2F9", "space_group": "C2/c", "property": "plasma frequency and Fermi velocity", "method": {"name": "r²SCAN", "program": "The DFT code and BoltzTraP2 26.3.1", "known_error": "In our tests on 28 metals, its plasma frequencies missed the measured ones by 13% in the median and were mostly too high, most of all in the magnets Fe and FeSn, at 1.7 and 2.6 times the measured."}, "notes": ["BoltzTraP2 interpolated the bands from 1067 irreducible k-points. The sums over the Fermi surface are at 300 K, without spin–orbit coupling. The plasma frequency is Drude's, unscreened. All electrons are taken to have one mean free path λ, which isn't calculated. Correlations that make electrons heavier are left out.", "These are the figures of the magnetic order that is given, and can change much with that order.", "The remaining notes are on the crystal's structure and ground state.", "Without a U, r²SCAN can turn an insulating oxide or halide with moments into a metal.", "r²SCAN can give a metal moments that are too large, or that the real one lacks, and can choose the wrong order."], "caution": "Some of these results are doubtful; see the notes after them.", "structure": {"cell": {"a": 10.009, "b": 5.7, "c": 14.678, "beta": 96.02}, "sites": [["Ag", "8f", 0.1641, 0.0164, 0.1923], ["Ag", "8f", 0.1761, 0.0302, 0.483], ["Mg", "8f", 0.0048, 0.4889, 0.8484], ["F", "4e", 0, 0.762, 0.25], ["F", "8f", 0.0013, 0.1997, 0.4058], ["F", "8f", 0.1278, 0.3776, 0.2562], ["F", "8f", 0.1399, 0.3296, 0.5997], ["F", "8f", 0.1601, 0.3583, 0.9223]], "relaxed_in": "r²SCAN", "starting_structure": "a calculated one from the Alexandria database"}, "values": {"plasma_frequency_eV": 0.49, "rms_fermi_velocity_1e5_m_per_s": 0.53, "resistivity_times_mean_free_path_1e-16_ohm_m2": 121, "lowest_plasma_frequency_eV": 0.19, "highest_plasma_frequency_eV": 0.59, "resistivity_times_mean_free_path_along_best_axis_1e-16_ohm_m2": 82.8, "resistivity_times_mean_free_path_along_worst_axis_1e-16_ohm_m2": 590, "spin_polarisation_of_current_percent": -100}, "ground_state": {"method": "r²SCAN", "program": "dft", "energy_above_hull_meV_per_atom": 70, "magnetic_order": "ferromagnetic", "kind_of_order_is_decided_in_this_method": false}, "notes_on_the_results": {"notes": ["The plasma frequency is 0.59 eV at 11° from the normal to the bc plane, 0.58 along b and 0.19 at 11° from c, with a root mean square of 0.49.", "The resistivity times λ is 82.8 × 10⁻¹⁶ Ω m² at 11° from the normal to the bc plane, 90.7 along b and 590 at 11° from c, with a harmonic mean of 121.", "The mean plasma frequency is 0.00 eV for the majority spin and 0.49 eV for the minority spin, which add in squares. In these sums the two spins have 0.00 and 0.46 states per eV and atom. With one relaxation time, the current's spin polarisation is 100%, in favour of the minority spin.", "A plasma frequency under 0.2 eV may be mostly the k-mesh's noise.", "The remaining notes are on the crystal's structure and ground state.", "The magnetic order is undecided, since the lowest states are too close to rank with confidence.", "The ground state's Fermi level lies about 0.2 eV below a gap of about 2.0 eV, with 2 holes between them for every 30 atoms."]}, "run_times": {"this_property": ["r²SCAN single point with band energies, 15 runs (30 atoms, 225 k-points, spin-polarised): from 54 s (bands at 57 k-points) to 1.9 min (bands at 160 k-points) on 16 vCPUs (AMD EPYC), summing to 25 min.", "BoltzTraP2, band interpolation and Boltzmann transport, 4 runs (30 atoms, 16 bands): from 5 s (57 irreducible k-points) to 9 s (1,067 irreducible k-points) on 4 vCPUs (AMD EPYC), summing to 24 s.", "Together these used 6.7 vCPU-hours."]}}